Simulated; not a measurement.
{"formula": "Sr6CaZr(BO3)6", "space_group": "R-3", "property": "point defect", "of": {"defect": "Be on B's site"}, "method": {"name": "HSE06 supercell at one k-point, with the atoms held where r²SCAN left them after a search in PBEsol, and corrected for its size", "program": "VASP 6.6.1, with our DFT code for the band gap and the permittivities, and pydefect 0.10.1 for the correction"}, "notes": ["Charges from +3 to −1 were calculated, in a supercell of 128 atoms whose images lie 12.3 Å apart. There, at one mean-value k-point, away from Γ, VASP relaxed 14 defect structures with PBEsol, and then, with r²SCAN, the best at each charge that the defect held. A relaxation stops, often at its first step in the second functional, once it is predicted to gain under 4 meV more in the first or 8 meV in the second, and that gain is counted. One that runs out of steps may have up to 50 meV left. The size correction (after Kumagai and Oba) uses a static permittivity of 11.7 to 12.0 by axis.", "This Be has no valence electron left to give once the defect's charge is −1, so at +1 the further holes are on the host's atoms. Only the nearest neighbours are listed, so longer bonds may be left out.", "The remaining notes are on the crystal's structure and ground state.", "The gap in r²SCAN is typically 20 to 30% too narrow, by our tests."], "caution": "Some of these results are doubtful; see the notes after them.", "structure": {"cell": {"a": 12.298, "c": 9.349}, "sites": [["Sr", "18f", 0.0365, 0.4664, 0.3133], ["Ca", "3a", 0, 0, 0], ["Zr", "3b", 0, 0, 0.5], ["B", "18f", 0.0598, 0.1968, 0.2371], ["O", "18f", 0.006, 0.264, 0.1906], ["O", "18f", 0.0353, 0.8673, 0.1531], ["O", "18f", 0.0449, 0.1601, 0.3819]], "relaxed_in": "r²SCAN", "starting_structure": "a calculated one from the Materials Cloud three-dimensional crystals database, as copied in the data set Massive Atomic Diversity"}, "values": {"host_band_gap_eV": 6.08, "stable_charges": [1, -1], "transition_levels": [{"charges": "+1/-1", "above_valence_band_eV": 1.5, "below_conduction_band_eV": 4.58}]}, "ground_state": {"method": "r²SCAN", "program": "our DFT code", "energy_above_hull_meV_per_atom": 0, "magnetic_order": "none"}, "notes_on_the_results": {"notes": ["VASP then ran HSE06 on three of the defect's structures and on the perfect cell, with the atoms held. Those are the states that were stable in r²SCAN or might become so, and the hybrid hasn't tested any other charge. The valence-band top is the perfect cell's highest level, moved by r²SCAN's step from its k-point to the true top, and the gap of 6.1 eV is HSE06's by our DFT code.", "As the Fermi level rises through the gap, the defect's charge goes from +1 to −1. (+1/−1) lies 1.50 eV above the valence-band top and 4.58 eV below the conduction-band bottom. It takes more than one electron at once (negative U), and there the charge 0 lies 0.18 eV higher.", "Counting from the valence-band top, the study from r²SCAN's energies, in the same gap, has (+1/0) at 1.30 eV; (0/−1) at 1.42 eV.", "At a charge of −1, it has 3 O at 1.51 to 1.56 Å, where B had 3 O at 1.36 to 1.41 Å. At a charge of +1, it has 4 O at 1.52 to 1.63 Å, where B had 3 O at 1.36 to 1.41 Å, and lies 0.9 Å off the site, and one O atom has moved 0.8 Å off its site, and two O have formed a bond of 1.54 Å.", "HSE06 often makes so wide a gap too narrow, by a few tenths of an eV or, in the widest, by over 2 eV, so levels may lie further from one edge or both than is given, and one just inside the true gap may be missed."], "on_the_method": {"known_error": "Only two deep acceptors' levels were checked, which were 0.06 and 0.13 eV deeper than measured."}}, "run_times": {"this_property": ["Our DFT code, r²SCAN single point (32 atoms, 3×3×3 k-mesh): 9 s on 4 vCPUs (Intel Xeon 6975P-C).", "Our DFT code, HSE06 single point with band energies (32 atoms, 3×3×3 k-mesh, bands at 1 k-point): 1.8 min on 16 vCPUs (AMD EPYC).", "Our DFT code, r²SCAN single point with band energies (32 atoms, 54 k-points, bands at 4 k-points): 10 s on 16 vCPUs (AMD EPYC).", "Our DFT code, r²SCAN DFPT Γ-point phonons, permittivity and Born charges with their ground state (32 atoms, 3×3×3 k-mesh, further k-points of its own for the field's response): 59 s on 16 vCPUs (AMD EPYC).", "pydefect, finite-size charge corrections, 16 runs: 2 to 4 s each on 4 vCPUs, summing to 48 s.", "Its runs, timed or not, include those on the perfect crystal, and the semilocal search for the defect's structures."]}}